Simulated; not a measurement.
{"formula": "SrP2", "space_group": "P2_1/c", "property": "point defect", "of": {"defect": "O on P's site", "site": ["P", "4e", 0.2912, 0.6319, 0.9345]}, "method": {"name": "r²SCAN supercell at one k-point, searched from several starting structures in PBEsol, corrected for its size, and set against HSE06's band edges", "program": "VASP 6.6.1, with our DFT code for the band edges and the permittivity, and pydefect 0.10.1 for the correction", "known_error": "Twenty donors' levels were 0.15 eV from measured ones on average, but the seven deeper than 0.1 eV were 0.4 off and the worst 1.4; formation energies were 0.5 eV off for Schottky and Frenkel pairs, nearly all in halides, and a like calculation of neutral oxygen vacancies was 0.8 eV off."}, "notes": ["Charges from +1 to −1 were calculated, in a supercell of 54 atoms whose images lie 9.9 Å apart. There, at one mean-value k-point, away from Γ, VASP relaxed twelve defect structures with PBEsol, and then, with r²SCAN, the best at each charge that the defect held. A relaxation stops, often at its first step in the second functional, once it is predicted to gain under 4 meV more in the first or 8 meV in the second, and that gain is counted. One that runs out of steps may have up to 50 meV left. The size correction (after Kumagai and Oba) uses a static permittivity of 13.2 to 17.2 by axis. Of three sites it is on the one that is lowest at a charge of +1, by 0.06 and 0.14 eV in PBEsol. Its other charges were started only there, and on another site its levels may differ.", "O₂ is taken as no richer than at 1000 K and 1 bar, and all else is at 0 K.", "Only the nearest neighbours are listed, so longer bonds may be left out."], "caution": "Some of these results are doubtful; see the notes after them.", "values": {"host_band_gap_eV": 1.45, "stable_charges": [1, -1], "further_charges_may_be_stable": true, "transition_levels": [{"charges": "+1/-1", "above_valence_band_eV": 0.66, "below_conduction_band_eV": 0.79}], "formation_energy_with_fermi_level_at_valence_band_top_eV": {"+1": 1.24, "-1": 2.56}, "formation_energy_with_fermi_level_in_mid_gap_eV": 1.84, "growth_for_these_energies": {"favours_the_defect": "most", "chemical_potentials_from_elements_at_0_K_eV": {"O": -4.2, "P": -0.28}, "in_equilibrium_with": ["solid Sr₃P₄ from the Materials Project", "solid Sr₃(PO₄)₂ from the Materials Project"]}}, "structure": {"cell": {"a": 6.152, "b": 11.947, "c": 7.499, "beta": 126.8}, "sites": [["Sr", "2a", 0, 0, 0], ["Sr", "4e", 0.2907, 0.1667, 0.6869], ["P", "4e", 0.1609, 0.6932, 0.3326], ["P", "4e", 0.2912, 0.6319, 0.9345], ["P", "4e", 0.4309, 0.6017, 0.2831]], "relaxed_in": "r²SCAN", "starting_structure": "a calculated one from the Materials Project"}, "ground_state": {"method": "r²SCAN", "program": "our DFT code", "energy_above_hull_meV_per_atom": 0, "magnetic_order": "none"}, "notes_on_the_results": {"notes": ["Aligned by the mean electrostatic potential, HSE06's valence-band top lies 0.29 eV below r²SCAN's, and its conduction-band bottom 0.11 eV above r²SCAN's, whose gap is 1.05 eV with the supercell's settings. Unless it is said below, a deep level stays put while those edges move, so its depth changes by that edge's shift.", "The level (+1/−1) is where those two charges cross, but the charge 0 may be stable between them, since the search for a trapped hole found only one that is spread over many atoms, whose depth this method can't give. The charge of +1 may not be stable at all, since the state at a charge of 0 may lie lower.", "At a charge of +1, it has 1 P at 1.63 Å, where P had 2 P at 2.21 to 2.24 Å (of which 1 P is now 3.11 Å away), and lies 1.4 Å off the site, and one P atom has moved 1.2 Å towards the defect's site. At a charge of −1, it has 1 P at 1.66 Å, where P had 2 P at 2.21 to 2.24 Å (of which 1 P is now 3.08 Å away), and lies 1.5 Å off the site, and one Sr atom has moved 0.8 Å towards the defect's site.", "These further numbers aren't settled. A state at a charge of 0 isn't counted, since a carrier might trap itself more deeply. If it is counted, then by r²SCAN's own states, at +1, 0 and −1, the metastable (0/−1) lies 0.64 eV above the valence-band top.", "The remaining notes are on the crystal's structure and ground state.", "At its size, the gap in r²SCAN is typically 20 to 40% too narrow, by our tests, and can be under half the real one."]}, "run_times": {"this_property": ["Our DFT code, r²SCAN single point (18 atoms, 20 k-points): 11 s on 4 vCPUs (AMD EPYC).", "Our DFT code, HSE06 single point with band energies (18 atoms, 40 k-points, bands at 5 k-points): 1.8 min on 32 vCPUs (AMD EPYC).", "Our DFT code, r²SCAN single point with band energies (18 atoms, 48 k-points, bands at 4 k-points): 16 s on 4 vCPUs (AMD EPYC).", "Our DFT code, r²SCAN DFPT Γ-point phonons, permittivity and Born charges with their ground state (18 atoms, 60 k-points, further k-points of its own for the field's response): 1.9 min on 16 vCPUs (AMD EPYC).", "pydefect, finite-size charge corrections, 11 runs: 2 to 3 s each on 4 vCPUs, summing to 26 s.", "Its runs, timed or not, include those on the perfect crystal, and any on an element, but not those behind its hull of competing phases."]}}